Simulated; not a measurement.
{"formula": "CrTeSe", "space_group": "P2_1/m", "property": "magnetic ordering temperature, exchange couplings and magnons", "method": {"name": "r²SCAN linear response, with a classical Monte Carlo", "program": "The DFT code and UppASD 6.0.2"}, "notes": ["These values belong to the calculated collinear order, which may well not be the real one, and another order would have others.", "The spins are turned slightly, with all the electrons free to relax, and the energy is mapped on E = −Σ J e·e over pairs of unit vectors, so a positive J favours parallel spins.", "The Curie–Weiss temperature is much rougher than an ordering temperature, and can have the wrong sign where couplings compete.", "A coupling's neighbours are the number of such pairs that an atom of its first site has, on average.", "The values leave out spin–orbit coupling.", "The remaining notes are on the crystal's structure and ground state.", "Without a U, r²SCAN+rVV10 can turn an insulating sulfide or selenide with moments into a metal, as r²SCAN did GaV₄S₈ in our tests, though most such metals had no gap in HSE06 either.", "r²SCAN+rVV10 can give a metal moments that are too large, or that the real one lacks, and can choose the wrong order.", "r²SCAN's large moments on Cr made several metals' volumes over 5% too large in our tests."], "caution": "The crystal's structure or ground state is in some doubt; see the notes after the results.", "values": {"curie_temperature_K": 306, "mean_field_temperature_K": 485, "curie_weiss_temperature_K": 485, "model_keeps_the_order": true, "magnon_bandwidth_meV": 142, "spin_wave_stiffness_meV_Å2": 165, "exchange_stiffness_pJ_per_m": 2.4, "mean_spins_with_what_they_induce_μB": {"Cr": 2.52}, "chief_couplings": [{"pair": "Cr–Cr", "distance_Å": 3.37, "neighbours": 2, "J_meV": 7.5}, {"pair": "Cr–Cr", "distance_Å": 3.64, "neighbours": 2, "J_meV": 16.5}, {"pair": "Cr–Cr", "distance_Å": 4.08, "neighbours": 2, "J_meV": 27.6}, {"pair": "Cr–Cr", "distance_Å": 5.9, "neighbours": 2, "J_meV": 2.6}, {"pair": "Cr–Cr", "distance_Å": 6.15, "neighbours": 2, "J_meV": 3.3}, {"pair": "Cr–Cr", "distance_Å": 6.93, "neighbours": 4, "J_meV": 1.1}, {"pair": "Cr–Cr", "distance_Å": 8.88, "neighbours": 2, "J_meV": -2.5}]}, "structure": {"cell": {"a": 6.482, "b": 3.641, "c": 5.901, "beta": 89.52}, "sites": [["Cr", "2e", 0.2184, 0.25, 0.0087], ["Te", "2e", 0.5717, 0.25, 0.2497], ["Se", "2e", 0.9201, 0.25, 0.7508]], "relaxed_in": "r²SCAN+rVV10", "starting_structure": "a calculated one from the Alexandria database"}, "ground_state": {"method": "r²SCAN+rVV10", "program": "dft", "energy_above_hull_meV_per_atom": 68, "magnetic_order": "ferromagnetic"}, "notes_on_the_results": {"notes": ["In this calculation it is a metal. The moments on Te (0.20 μB) and Se (0.13 μB) count as induced, and not as spins. Induced moments are by Hirshfeld's partitioning.", "All of one atom's couplings add up to: Cr +125 meV. The model fades them out between 12 and 24 Å, and each sum is of the faded ones, though the chief couplings are given whole.", "In the model this order is stable against every small turn, so no spiral, canting or other order lies lower.", "The magnons are from linear spin-wave theory without anisotropy. Their stiffness is the geometric mean of three principal values that run from 58 to 310 meV Å². The higher magnons would be broadened by the electrons' spin flips.", "The response is on a k-mesh of 686 points, with a smearing of 0.1 eV.", "A metal's distant couplings converge slowly. In our test on 142 metals of up to 16 atoms, by the force theorem, a k-mesh 1.5 times as fine, with the couplings faded out by 36 Å, changed the mean-field temperature by a median 1%. It changed those stiffnesses and magnon speeds that we would give as values by a median 3%, and one in ten by over 14%, and it reversed the order's stability against small turns in 9 of the metals.", "The remaining notes are on the crystal's structure and ground state.", "The crystal's relaxation moved far from the starting structure."]}, "run_times": {"this_property": ["r²SCAN single point (6 atoms, 108 k-points, spin-polarised, light settings): 21 s on 4 vCPUs (Intel Xeon).", "r²SCAN single point with exchange couplings (6 atoms, 686 k-points, spin-polarised): 5.1 min on 8 vCPUs (Intel Xeon).", "UppASD, classical Heisenberg Monte Carlo temperature scan with the model's ground state and spin waves (2 spins and 836 couplings per cell, supercells of some thousands of spins): 9.9 min on 2 vCPUs (AMD EPYC).", "Together these used 62 vCPU-minutes."]}}